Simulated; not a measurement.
{"formula": "Cs2KAl3F12", "space_group": "R-3m", "property": "Seebeck coefficient against doping and temperature", "of": {"carriers": "holes"}, "method": {"name": "Boltzmann equation at a constant relaxation time, on HSE06's bands with spin–orbit coupling, as our own script fitted them to its levels and r²SCAN's", "program": "The DFT code and BoltzTraP2 26.3.1", "known_error": "In our only tests with gaps over 1 eV in r²SCAN, on three oxides and TiCoSb, whose gaps reach 2.2 eV, it fell short of all 14 measured coefficients, typically by a third."}, "notes": ["BoltzTraP2 interpolated the bands from 42 k-points that symmetry leaves distinct, and misses further points near the edges by about 2 meV.", "Each mass is that of one parabolic band with as many holes and the same conductivity or Seebeck coefficient.", "The values without an axis are for grains of all orientations side by side.", "While one sign of carrier conducts, the coefficient depends on how the relaxation time changes with energy, and not on its length. The second set of values has scattering in proportion to the density of states, which in doped crystals missed measurements by more, nearly always falling short, and sometimes had the wrong sign.", "Doping only moves the Fermi level in the static crystal's bands, which is crude at 10²¹ per cm³. Phonon drag and polarons are left out, and whether the crystal can be so doped or so heated isn't calculated.", "The remaining notes are on the crystal's structure and ground state.", "The gap of a halide in r²SCAN is typically 25 to 35% too narrow, by our tests."], "caution": "Some of these results are doubtful; see the notes after them.", "values": {"net_doping_per_cm3": [1e+18, 1e+19, 1e+20, 1e+21], "seebeck_coefficient_microvolt_per_K": {"300 K": [871, 673, 474, 275], "600 K": [901, 702, 504, 304], "900 K": [926, 727, 529, 330]}, "seebeck_coefficient_with_scattering_by_density_of_states_microvolt_per_K": {"300 K": [858, 660, 463, 271], "600 K": [908, 710, 511, 312], "900 K": [934, 736, 538, 339]}, "seebeck_coefficient_by_axis_microvolt_per_K": {"a": {"300 K": [875, 677, 478, 279], "600 K": [902, 704, 506, 306], "900 K": [927, 729, 530, 331]}, "c": {"300 K": [858, 659, 461, 261], "600 K": [893, 695, 496, 296], "900 K": [919, 721, 522, 324]}}, "conductivity_over_relaxation_time_1e18_per_ohm_m_s": {"300 K": [0.0014, 0.014, 0.14, 1.4], "600 K": [0.0011, 0.011, 0.11, 1.1], "900 K": [0.00094, 0.0094, 0.093, 0.92]}, "conductivity_over_relaxation_time_by_axis_1e18_per_ohm_m_s": {"a": {"300 K": [0.0017, 0.017, 0.17, 1.7], "600 K": [0.0014, 0.014, 0.14, 1.4], "900 K": [0.0011, 0.011, 0.11, 1.1]}, "c": {"300 K": [0.00091, 0.0091, 0.09, 0.88], "600 K": [0.00065, 0.0065, 0.065, 0.63], "900 K": [0.00052, 0.0052, 0.052, 0.51]}}, "fermi_level_below_the_valence_band_top_eV": {"300 K": [-0.2, -0.14, -0.08, -0.02], "600 K": [-0.45, -0.33, -0.22, -0.09], "900 K": [-0.71, -0.54, -0.36, -0.17]}, "conductivity_mass_in_electron_masses": {"300 K": [19, 19, 20, 20], "600 K": [25, 25, 25, 25], "900 K": [30, 30, 30, 31]}, "seebeck_mass_in_electron_masses": {"300 K": [19, 19, 19, 18], "600 K": [12, 12, 12, 11], "900 K": [9.5, 9.5, 9.5, 9.3]}, "highest_power_factor_over_relaxation_time_1e10_W_per_m_K2_s": {"300 K": 11, "600 K": 10, "900 K": 10}, "doping_at_that_power_factor_per_cm3": {"300 K": 1e+21, "600 K": 1e+21, "900 K": 1e+21}, "seebeck_coefficient_at_that_power_factor_microvolt_per_K": {"300 K": 275, "600 K": 304, "900 K": 330}, "gap_of_these_bands_eV": 9.39}, "structure": {"cell": {"a": 7.07, "c": 18.76}, "sites": [["Cs", "6c", 0, 0, 0.3829], ["K", "3a", 0, 0, 0], ["Al", "9d", 0.5, 0, 0.5], ["F", "18h", 0.1244, 0.8756, 0.1597], ["F", "18h", 0.1541, 0.8459, 0.7402]], "relaxed_in": "r²SCAN", "starting_structure": "a calculated one from the Materials Cloud three-dimensional crystals database, as copied in the data set Massive Atomic Diversity"}, "ground_state": {"method": "r²SCAN", "program": "dft", "energy_above_hull_meV_per_atom": 0, "magnetic_order": "none"}, "notes_on_the_results": {"notes": ["The holes are so heavy that they may hop rather than move in bands, which the calculation assumes.", "The bands are r²SCAN's, corrected by a fit to HSE06's own levels at 34 k-points. Near the edges the fit misses a point that is left out of it by about 3 meV, on average.", "The bands have a gap of 9.39 eV, against a gap of 8.10 eV in r²SCAN with spin–orbit coupling.", "Within 0.3 eV of their top, the valence bands have maxima at the zone-boundary point k = (0, 0, 1.5) (one valley), at the zone-boundary point k = (0, 0, 1.5) (one valley, shared by 2 bands, 0.02 eV lower), at Γ (one valley, 0.16 eV lower), at the zone-boundary point k = (0, 0, 1.5) (one valley, 0.20 eV lower) and further off at other points. Here k is in the reciprocal axes of the conventional cell. Valleys with a barrier of under 15 meV between them count as one.", "The highest power factor is sought among the dopings of 10¹⁷ to 10²¹ per cm³ that give the coefficient the carriers' own sign, and leave the Fermi level within 0.5 eV of the gap. At 300, 600 and 900 K it is still rising at one of those limits."]}, "run_times": {"this_property": ["r²SCAN+SOC single point with band energies, 4 runs (18 atoms, 50 k-points): from 7 s (bands at 3 k-points) to 24 s (bands at 47 k-points) on 16 vCPUs (AMD EPYC), summing to 56 s.", "Gaussian-process model of a hybrid's correction to the bands, 3 runs: 1 s each on 4 vCPUs (AMD EPYC), summing to 3 s.", "HSE06+SOC single point with band energies, 2 runs (18 atoms, 16 k-points, light settings): 1.9 min (bands at 12 k-points) and 2.8 min (bands at 18 k-points) on 16 vCPUs (AMD EPYC).", "BoltzTraP2, band interpolation and Boltzmann transport (18 atoms, 15 bands, 42 irreducible k-points): 5 s on 4 vCPUs (AMD EPYC).", "BoltzTraP2, band interpolation and search for valleys (18 atoms, 15 bands, 42 irreducible k-points): 2 s on 4 vCPUs (AMD EPYC).", "Together these used 90 vCPU-minutes."]}}